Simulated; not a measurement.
{"formula": "Nd2Zr2O7", "space_group": "Fd-3m", "property": "the phonon spectrum, its stability, and the vibrational entropy and zero-point energy", "method": {"name": "harmonic phonons, starting from the crystal as relaxed in r²SCAN", "program": "dft", "settings": {"functional": "PBEsol"}, "run_in": "PBEsol", "as_run": ["The crystal was first relaxed again in that method, from 13.96 to 13.71 Å³ per atom.", "The LO–TO splitting is from Born charges and ε∞ found by perturbation theory with PBEsol."], "by_quantity": ["standard entropy: PBEsol, harmonic, at 298 K, on the crystal relaxed again in that", "heat capacity: PBEsol, harmonic, at constant volume, at 298 K, on the crystal relaxed again in that", "highest phonon at Γ without LO–TO splitting: PBEsol, harmonic, on the crystal relaxed again in that"], "in_general": "Force constants come from frozen waves, after relaxing the crystal again if the functional is another, and the LO–TO splitting from Born charges. Anharmonicity is left out, so a structure that heat keeps stable can have imaginary modes. Soft modes depend strongly on the cell, and therefore on the functional. Nine in ten simple crystals' entropies lie within 6% of measured ones (76 tests; CRC Handbook; Robie and Hemingway, 1995). The DFT code gives the forces and Born charges. Our own scripts find the force constants and frequencies at the calculated wavevectors. phonopy interpolates between them, and the scripts sum over its modes.", "caveats": ["Our PAW files hold the 4f electrons of Nd in the core, as those of a trivalent ion, so its 4f moments and levels are left out unless a method treats that shell by name."]}, "notes": ["Harmonic phonons with PBEsol, by frozen waves at 3 distinct wavevectors, interpolated by phonopy from a superlattice that is at least 15 Å across. The crystal was first relaxed again in that method, from 13.96 to 13.71 Å³ per atom. The LO–TO splitting is from Born charges and ε∞ found by perturbation theory with PBEsol.", "Dispersion: every mode's frequency in cm⁻¹ along three lines from Γ, in the reciprocal axes of the conventional cell, up to the wave that doubles the primitive cell. A point with * is interpolated. At ζ = 0 the modes have the field of a long wave along that line."], "values": {"has_no_imaginary_phonon_by_PBEsol": true, "lowest_optical_phonon_at_Γ_(negative_if_imaginary)_by_PBEsol_in_cm⁻¹": 44, "highest_phonon_at_Γ_without_the_LO_shift_by_PBEsol_in_cm⁻¹": 742, "lowest_phonon_among_the_waves_that_double_the_cell_(negative_if_imaginary)_by_PBEsol_in_cm⁻¹": 45, "most_imaginary_phonon_(negative_or_0_if_there_is_none)_by_PBEsol_in_cm⁻¹": 0, "top_of_the_phonon_spectrum_by_PBEsol_in_cm⁻¹": 753, "mean_phonon_frequency_by_PBEsol_in_cm⁻¹": 315, "ratio_of_the_lowest_phonon_gap's_upper_edge_to_its_lower_(1_if_there_is_no_gap)_by_PBEsol": 1.03, "zero-point_energy_by_PBEsol_in_meV_per_atom": 58.5, "vibrational_entropy_at_298_K_by_PBEsol_in_J/(K·mol_of_atoms)": 22.6, "harmonic_heat_capacity_at_298_K_by_PBEsol_in_J/(K·mol_of_atoms)": 20.1}, "structure": {"origin_choice": 2, "cell": {"a": 10.709}, "sites": [["Nd", "16c", 0, 0, 0], ["Zr", "16d", 0.5, 0.5, 0.5], ["O", "8a", 0.125, 0.125, 0.125], ["O", "48f", 0.4157, 0.125, 0.125]], "relaxed_in": "r²SCAN", "starting_structure": "a measured one from the Crystallography Open Database"}, "notes_on_the_results": {"notes": ["Structure in PBEsol: {\"group\": \"Fd-3m\", \"origin\": 2, \"cell\": {\"a\": 10.645}, \"sites\": [[\"Nd\", \"16c\", 0, 0, 0], [\"Zr\", \"16d\", 0.5, 0.5, 0.5], [\"O\", \"8a\", 0.125, 0.125, 0.125], [\"O\", \"48f\", 0.4147, 0.125, 0.125]]} Neighbours: Nd has 8 O (2 at 2.30 and 6 at 2.57 Å). Zr has 6 O at 2.09 Å [ZrO₆ octahedron, angles 82 to 98°]. O1 has 4 Nd at 2.30 Å. O2 has 2 Zr at 2.09 Å (129° apart) and 2 Nd at 2.57 Å. The shortest Nd–Nd distance is 3.76 Å, Nd–Zr 3.76 Å and Zr–Zr 3.76 Å.", "Stability: no mode is imaginary at the wavevectors that were calculated, and the interpolation finds none between them, though it can miss a weak instability to a uniform strain.", "At Γ the optical modes are at 44 (×3), 85 (×2), 90 (×3), 120 (×3), 126 (×2), 127 (×3), 186 (×3), 205 (×3), 237, 249 (×3), 284 (×3), 285, 307 (×3), 325 (×2), 326 (×3), 349, 382 (×2), 386 (×3), 406 (×3), 481, 490 (×3), 527 (×3), 557 (×3), 559 (×3) and 742 (×3) cm⁻¹. That is without the field of a longitudinal wave, which raises no mode above the highest. The whole spectrum's top is 753 cm⁻¹.", "On the zone's boundary, where a wave doubles the cell, the lowest mode at each point is 45 cm⁻¹ at L and 56 cm⁻¹ at X. The softest has 100% of its kinetic energy on Nd, and moves the atoms mostly across the wavevector. Nd moves furthest.", "Branches, with each element's share of their kinetic energy: 56 from 0 to 538 cm⁻¹ (58% O, 21% Nd, 21% Zr); 6 from 556 to 570 cm⁻¹ (99% O); 4 from 656 to 753 cm⁻¹ (96% O). The widest gap between them spans 86 cm⁻¹. The lowest gap runs from 538 to 556 cm⁻¹, and the frequency of its upper edge is 1.03 times that of its lower edge.", "The mean frequency is 315 cm⁻¹. By element it is 118 for Nd, 216 for Zr and 399 for O. At 298 K the root-mean-square displacement along one axis is 0.089 Å for Nd, 0.063 Å for Zr and 0.082 Å for O.", "The zero-point energy is 58.5 meV per atom, and the vibrational free energy, with it, is 25 meV per atom at 298 K, −72 at 600 K and −256 at 1000 K. At 298 K the entropy is 22.6 and the heat capacity at constant volume 20.1 J/(K·mol of atoms), which is 80% of 3R. These leave out anharmonicity and thermal expansion.", "Along (ζ, 0, 0), ζ = 0: 0 (×3), 44 (×3), 85 (×2), 90 (×2), 93, 120 (×2), 126 (×2), 127 (×3), 136, 186 (×2), 205 (×3), 231, 237, 249 (×3), 284 (×3), 285, 307 (×3), 325 (×2), 326 (×2), 349, 382 (×2), 385, 386 (×2), 406 (×3), 455, 481, 490 (×2), 527 (×3), 557 (×3), 559 (×3), 656, 742 (×3); ζ = 1/2*: 48 (×2), 53, 56 (×2), 80, 92, 98 (×2), 100, 120 (×2), 126, 140 (×2), 142, 146, 151, 152, 181 (×2), 189 (×2), 207, 221, 230, 258, 259 (×2), 268, 283, 283, 292 (×2), 310 (×2), 320, 326 (×2), 330, 357, 366, 368, 391, 391 (×2), 399 (×2), 414, 425, 471 (×2), 515, 526 (×2), 534, 556, 558, 564 (×2), 565 (×2), 665, 733, 745 (×2); ζ = 1: 56 (×2), 68 (×2), 78 (×2), 94 (×2), 116 (×2), 120 (×2), 160 (×2), 161 (×2), 166 (×2), 171 (×2), 178 (×2), 190 (×2), 232 (×2), 241 (×2), 267 (×2), 271 (×2), 293 (×2), 313 (×2), 336 (×2), 337 (×2), 342 (×2), 380 (×2), 386 (×2), 402 (×2), 415 (×2), 453 (×2), 523 (×2), 537 (×2), 557 (×2), 569 (×2), 570 (×2), 700 (×2), 748 (×2).", "Along (ζ, ζ, 0), ζ = 0: as above; ζ = 1/2*: 49, 58, 59, 64, 70, 80, 89, 104, 107, 114, 121, 122, 139, 141, 141, 150, 158, 160, 168, 176, 179, 188, 197, 209, 219, 225, 247, 251, 254, 272, 280, 285, 286, 293, 300, 319, 321, 330, 336, 338, 353, 353, 368, 385, 394, 396, 398, 403, 412, 414, 460, 462, 521, 529, 529, 533, 556, 558, 566, 566, 567, 568, 666, 727, 744, 751; ζ = 1: 56 (×2), 68 (×2), 78 (×2), 94 (×2), 116 (×2), 120 (×2), 160 (×2), 161 (×2), 166 (×2), 171 (×2), 178 (×2), 190 (×2), 232 (×2), 241 (×2), 267 (×2), 271 (×2), 293 (×2), 313 (×2), 336 (×2), 337 (×2), 342 (×2), 380 (×2), 386 (×2), 402 (×2), 415 (×2), 453 (×2), 523 (×2), 537 (×2), 557 (×2), 569 (×2), 570 (×2), 700 (×2), 748 (×2).", "Along (ζ, ζ, ζ), ζ = 0: as above; ζ = 1/4*: 44, 44 (×2), 56 (×2), 85, 87 (×2), 96 (×2), 119, 120 (×2), 124, 135 (×2), 146, 150 (×2), 187 (×2), 189 (×2), 219, 224, 227, 236, 260 (×2), 273, 285 (×2), 292, 295, 305 (×2), 326 (×2), 331 (×2), 357, 368 (×2), 390 (×2), 392, 403 (×2), 407, 428, 475 (×2), 508, 529 (×2), 530, 557, 559, 562 (×2), 563 (×2), 656, 742, 743 (×2); ζ = 1/2: 45, 61 (×2), 67 (×2), 88 (×2), 100 (×2), 116, 122 (×3), 143 (×2), 154, 175 (×2), 179, 182 (×2), 182 (×2), 192, 207, 226, 243, 264 (×2), 265, 275, 285 (×2), 300 (×2), 302, 327 (×2), 340 (×2), 358 (×2), 358, 395, 396 (×2), 400 (×2), 410, 413, 458 (×2), 517, 531 (×2), 537, 557, 558, 566 (×2), 566 (×2), 656, 742, 743 (×2)."]}, "run_times": {"this_calculation": ["PBEsol single point, 9 runs (22 atoms): from 4 s (3×3×3 k-mesh) to 36 s (4×4×4 k-mesh) on 4 vCPUs (AMD EPYC), summing to 3.7 min.", "PBEsol single point, 13 runs (44 atoms, 32 k-points): 13 to 37 s each on 16 vCPUs, summing to 5.0 min.", "PBEsol relaxation (22 atoms, 3×3×3 k-mesh, 5 steps): 31 s on 4 vCPUs (AMD EPYC).", "PBEsol single point with band energies, 2 runs (22 atoms, 3×3×3 k-mesh): 7 s (bands at 5 k-points) and 10 s (bands at 20 k-points) on 4 vCPUs (AMD EPYC).", "PBEsol DFPT permittivity and Born charges with their ground state (22 atoms, 3×3×3 k-mesh, 4×4×4 k-mesh for the field's response in a reduced basis): 90 s on 4 vCPUs (AMD EPYC).", "phonopy, phonon spectrum and thermal properties from given force constants (22 atoms): 3 s on 4 vCPUs (AMD EPYC).", "phonopy, phonon dispersion from given force constants (22 atoms): 2 s on 4 vCPUs (AMD EPYC).", "Together these used 1.7 vCPU-hours."]}}